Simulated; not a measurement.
{"formula": "CsScVF6", "space_group": "Imma", "property": "magnetic ground state among collinear orders", "method": {"name": "r²SCAN+U (U = 1 eV on V)", "program": "dft", "known_error": "On oxides and halides with a U in our tests, it told rightly whether a magnet has a net moment or is an antiferromagnet in 158 of 184, missed measured ordered moments by 0.3 μB on average, and gave an order to 10 of 11 that really have none. Its competing phases and elements may have used any of our builds. Put on one zero, their energies agreed within 0.13 meV per atom in nine of ten, but about one magnetic run in fifty ended in another state."}, "notes": ["The moments are spins alone, and a site's is that within a sphere whose radius is about 0.4 of its atom's shortest bond.", "In our tests on five chlorides and bromides, the gap in r²SCAN with a U was up to 1.5 eV too narrow. We have tested no fluoride, whose gap may be several eV too narrow."], "caution": "Some of these results are doubtful; see the notes after them.", "values": {"magnetic_order": "ferromagnetic", "kind_of_order_is_decided_in_this_method": false, "net_moment_μB_per_formula_unit": 3.0, "magnetisation_T": 0.23, "site_moments_μB": {"V": 2.25}, "list_of_orders": [{"order": "parallel spins", "energy_meV_per_magnetic_atom": 0}, {"order": "spins opposed in none of the V–V pairs at 3.76 Å and half at 6.60 Å", "energy_meV_per_magnetic_atom": 0.0}, {"order": "spins opposed in none of the V–V pairs at 3.76 Å and all at 6.60 Å", "energy_meV_per_magnetic_atom": 0.0}, {"order": "spins opposed in half of the V–V pairs at 3.76 Å and half at 6.60 Å", "energy_meV_per_magnetic_atom": 1.0}, {"order": "spins opposed in all of the V–V pairs at 3.76 Å and none at 6.60 Å", "energy_meV_per_magnetic_atom": 1.9}]}, "structure": {"cell": {"a": 7.518, "b": 7.682, "c": 10.724}, "sites": [["Cs", "4e", 0, 0.25, 0.6092], ["Sc", "4a", 0, 0, 0], ["V", "4c", 0.25, 0.25, 0.25], ["F", "4e", 0, 0.25, 0.3277], ["F", "4e", 0, 0.25, 0.9364], ["F", "16j", 0.1918, 0.0521, 0.1233]], "relaxed_in": "r²SCAN+U (U = 1 eV on V)", "starting_structure": "a calculated one from the Alexandria database"}, "ground_state": {"method": "r²SCAN+U", "program": "dft", "energy_above_hull_meV_per_atom": 0}, "notes_on_the_results": {"notes": ["By their coarse meshes of k-points, the list's energies can be several meV off.", "The lowest calculated mixture of competing phases rests on the fitted energy of V, with which that metal's compounds are usually off by 0.1 eV for each of its atoms, and seldom by over 0.3. Alloys and other metal-rich compounds of V are left out in r²SCAN+U, and one of them might lower the mixture.", "The magnetic order is undecided, since the lowest states are too close to rank with confidence. One of them has opposed spins and no net moment, and the values are for another.", "This is the lowest state found from eight collinear starts. The list's distances and energies, per V, are from rougher runs with fewer k-points, on the structure relaxed from parallel spins. With the full k-points, and relaxed only where that promised a gain, the best other state lies within 0.1 meV per V of it. In the rougher runs, an opposed order at +1.9 meV per V has a gap in r²SCAN+U that is 0.28 eV wider than parallel spins'. The list leaves out further states, from +1.9 up."]}}